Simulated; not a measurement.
{"material": "A free film of rock salt (Fm-3m) MgO with (100) faces, 8 layers of cations thick, at its crystal's own lattice, bare", "series": ["A free film of a compound in the phase rock salt (Fm-3m) with (100) faces, 8 layers of cations thick, at its crystal's own lattice, bare. What changes is the compound.", "A free film of rock salt (Fm-3m) MgO with (100) faces, at its crystal's own lattice, bare. What changes is the thickness.", "A free film of rock salt (Fm-3m) MgO with (100) faces, 8 layers of cations thick, bare. What changes is the strain.", "A free film of MgO, about 1.5 nm thick, at its crystal's own lattice, bare. What changes is the phase and its face."], "method": "Plane-wave PAW DFT in VASP 6.6.1, with static nuclei and a 600 eV cutoff, on a neutral periodic film of Mg8O8 with 14 Å of vacuum and a dipole correction. It was cut from the crystal's r²SCAN+rVV10 structure (indexed on a cell of 4.187, 4.187 and 4.187 Å at 90.0°, 90.0° and 90.0°), with a face of 2.961 × 2.961 Å at 90.0°. Energies are on a 3×5 k-mesh that is shifted off Γ. Levels are on a 6×6 one with Γ, which can miss a band's edge, and so are HSE06's energies, as differences from r²SCAN+rVV10's. One-shot HSE06 is HSE06's energy and levels on r²SCAN+rVV10's orbitals, without self-consistency. There is no vibrational energy, substrate or electrode. The learned potential PET-MAD, with an electrostatic term of ours, relaxed 86 arrangements of a face on 1 cut between the layers of cations, with the inside held, and then 10 whole films. With its steps, r²SCAN+rVV10 relaxed 1 structure. No larger cell was searched, and no other phase unless the film fell into it. Every atom was free, with no symmetry. The other functionals' values are single points on that structure and on its crystal's. By our own marks, a film keeps its phase if at most a twentieth of its middle layers' bonds break, as few are new, and as vectors they lie within 0.35 Å of the crystal's on average. A bond that moves by over 1.2 Å counts as broken.", "known_errors": ["r²SCAN+rVV10's bare surface energies, as means over Wulff shapes, against 17 measured on oxides, nearly all by calorimetry on powders: 28% off on average (our mark is 25%), and 7 are too large in size; the changes between them are 79% off (mark 50%), and 37 of 49 go the right way. This missed our marks. The measurements disagree too: monoclinic ZrO2 has 3.45 J/m² by its heat of solution (Radha et al., 2009), and 1.93 by that of adsorbing water (Drazin and Castro, 2015).", "r²SCAN+rVV10's shifts of the outer atoms, against 18 from diffraction on TiO2, Al2O3, MgO and ZnO: 64% off on average (our mark is 40%), and 12 are too large in size; 16 of 18 have the right sign. This missed our marks.", "The crystals' ionisation energies in HSE06, one-shot or self-consistent, against 9 from photoemission on oxides and GaN: 7% off on average (our mark is 10%), and 3 are too large in size; the changes between them are 71% off (mark 50%), and 24 of 27 go the right way. This missed our marks.", "A search with twice the effort, from another seed, found a lower form, by over 0.02 J/m², in 0 of 40 bare films that keep their phase. The largest gain was 0.00 J/m², or 0% of their mean surface energy.", "The records give the forms so found, but a film with no such start may have missed as much.", "In PBEsol, Quantum ESPRESSO's energies for each area differ from VASP's by 1.1% on average, in 82 of our bare films.", "On average over the 12 of our bare MgO films that had both, one-shot HSE06 differs from self-consistent HSE06 by 0.3% in the energy for each area, +0.18 eV (+3.1%) in the ionisation energy and +0.05 eV (+1.3%) in the gap."], "thickness_at_the_crystal's_density_nm": 1.67, "r²SCAN+rVV10_phase": "Of the 36 bonds that its middle has as cut, it has broken 0, and it has made 0 new. As vectors they lie 0.00 Å from the crystal's. The coordination there is 6.0. So it keeps its phase.", "energies": {"about": "The film's energy over that of its crystal, for the area of its two faces, so it's their mean.", "surface_energy_J_per_m2": {"r²SCAN+rVV10": 1.284, "r²SCAN": 1.097, "PBEsol": 1.001, "LDA": 1.194, "one-shot HSE06": 0.98, "spread_as_percent_of_the_main_value": 24}, "the_compound's_usual_phase": "rock salt (Fm-3m)", "the_film's_energy_over_that_phase's_crystal_meV_per_cation": {"r²SCAN+rVV10": 175.6, "r²SCAN": 150.0, "PBEsol": 136.8, "LDA": 163.2, "one-shot HSE06": 134.1}}, "r²SCAN+rVV10_stress": {"about": "The film's stress beyond its crystal's, as the mean of its two faces. It's positive where a face would shrink, and x is along the cell's first axis.", "surface_stress_N_per_m": {"xx": 3.45, "yy": 3.45, "xy": 0.0}}, "levels_eV": {"the_top's_vacuum_over_the_bottom's": {"r²SCAN+rVV10": 0.0, "r²SCAN": 0.0, "PBEsol": 0.0, "LDA": 0.0}, "about_the_edges": "Against the vacuum beside each face. The film's own edges are its last filled and first empty levels, wherever in the film they lie. The crystal's edges are those of the bulk, placed by the mean potential at the middle layers' cations, so they leave out surface states and confinement.", "the_film's_own_edges": {"r²SCAN+rVV10": {"top": {"ionisation_energy": 5.47, "electron_affinity": 1.21}, "bottom": {"ionisation_energy": 5.47, "electron_affinity": 1.2}, "gap": 4.27}, "one-shot HSE06": {"top": {"ionisation_energy": 6.26, "electron_affinity": 1.16}, "bottom": {"ionisation_energy": 6.26, "electron_affinity": 1.15}, "gap": 5.1}}, "the_crystal's_edges": {"r²SCAN+rVV10": {"top": {"ionisation_energy": 5.47, "electron_affinity": -0.28}, "bottom": {"ionisation_energy": 5.46, "electron_affinity": -0.28}, "gap": 5.75}, "one-shot HSE06": {"top": {"ionisation_energy": 6.25, "electron_affinity": -0.35}, "bottom": {"ionisation_energy": 6.24, "electron_affinity": -0.36}, "gap": 6.6}}}, "r²SCAN+rVV10_structure": {"about": "Coordinations are Hoppe's effective ones, with their weighted bond lengths. An anion's charge is Bader's, with its hydrogens'. A face's anions are those down to 1.2 Å under its outer layer of cations.", "space_group_within_0.05_A": "P4/nmm", "its_cut_leaves_two_like_faces": true, "the_crystal": {"coordination": 6.0, "bond_A": 2.093, "bader_charge_e": 1.67, "anions": ["1 O on 6 cations at 2.09 Å, -1.67 e"]}, "layers_of_cations_from_the_top": {"coordination": [5.0, 6.0, 6.0, 6.0, 6.0, 6.0, 6.0, 5.0], "bond_A": [2.09, 2.097, 2.092, 2.093, 2.093, 2.092, 2.097, 2.09], "bader_charge_e": [1.68, 1.67, 1.67, 1.67, 1.67, 1.67, 1.67, 1.68]}, "spacings_between_them_A": [2.07, 2.095, 2.09, 2.091, 2.09, 2.096, 2.07], "their_changes_from_the_crystal's_percent": [-1.1, 0.1, -0.2, -0.1, -0.2, 0.1, -1.1], "each_face's_anions_and_any_foreign_ones_inside": {"top": ["1 O on 5 cations at 2.10 Å, -1.68 e"], "bottom": ["1 O on 5 cations at 2.10 Å, -1.68 e"]}, "cell_A": [[2.961, 0.0, 0.0], [0.0, 2.961, 0.0], [0.0, 0.0, 28.7]], "fractional_positions": {"O": "0.5033 0.5008 0.7559; 0.0033 0.0008 0.6821; 0.5032 0.5008 0.6093; 0.0031 0.0009 0.5364; 0.5031 0.5010 0.4636; 0.0031 0.0011 0.3907; 0.5031 0.5012 0.3180; 0.0032 0.0012 0.2441", "Mg": "0.0033 0.0008 0.7544; 0.5032 0.5008 0.6823; 0.0031 0.0008 0.6093; 0.5031 0.5009 0.5364; 0.0030 0.0010 0.4636; 0.5030 0.5011 0.3907; 0.0031 0.0012 0.3177; 0.5032 0.5012 0.2456"}}, "run_times": ["a crystal's r²SCAN+rVV10 relaxation in VASP, with steps from PET-MAD (2 atoms): 89 s on 8 vCPUs (AMD EPYC).", "a search of the faces with the learned potential PET-MAD, 2 runs (16 atoms): 85 to 130 s each on 16 vCPUs (AMD EPYC).", "a film's r²SCAN+rVV10 relaxation in VASP, with steps from PET-MAD (16 atoms): 178 s on 16 vCPUs (AMD EPYC).", "a film's single points in VASP, in r²SCAN+rVV10, r²SCAN, PBEsol and the LDA, with Bader's charges by critic2 (16 atoms): 164 s on 16 vCPUs (AMD EPYC).", "a film's one-shot HSE06 single point in VASP, after one in r²SCAN+rVV10 (16 atoms): 203 s on 16 vCPUs (AMD EPYC).", "a crystal's single points in VASP, in r²SCAN+rVV10, r²SCAN, PBEsol and the LDA, with Bader's charges by critic2, 2 runs (2 atoms): 55 to 153 s each on 8 vCPUs (AMD EPYC).", "a crystal's one-shot HSE06 single point in VASP, after one in r²SCAN+rVV10, 2 runs (2 atoms): 62 to 71 s each on 8 vCPUs (AMD EPYC)."]}